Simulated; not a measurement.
{"property": "binding of a point defect to a dislocation", "host": "ZnTe", "host_structure": "zinc-blende", "dislocation": "30° Shockley partial", "burgers_vector": "1/6⟨112⟩, 2.50 Å long", "line": "⟨110⟩", "glide_plane": "{111}", "core": "Te core", "form": "a bonding that the learned potential proposed", "defect": "F in place of Te", "series": ["Substitutes for Te, and its vacancy, at the 30° Shockley partial (Te core) in ZnTe, by defect", "F in place of Te at the dislocations of ZnTe, by dislocation"], "definition": "The defect's energy in the perfect crystal less that at its best place found at the core, each over the same cell without it, so that a positive value means attraction. The defect is defined by the atoms added and removed, and may take any shape. The main value has the Fermi level at the middle of each method's own gap, and on each side the charge that HSE06 makes stable there, among those found. The cores' own bands keep their filling.", "cell": "A periodic cell of 576 atoms, 17.3 Å long along the line, has two straight dislocations of opposite sign, joined by a ribbon of intrinsic stacking fault. Each lies 21 Å from the nearest other, and the cell was strained to cancel its mean stress, except along the line. The two cores are chemically unlike, and can carry opposite charges, which shifts each one's electrostatic potential. One dislocation takes the defect.", "method": "Plane-wave PAW DFT in our DFT code, at 0 K, with no vibrations or spin–orbit coupling. Every run has a cutoff of 330 eV (the middle of its fade, and below the program's default for many elements), with our DFT code's larger frozen core for Te, and Gaussian smearing of 0.01 eV. r²SCAN relaxed the structures, at its own lattice. The values in HSE06 and a dielectric-dependent r²SCAN hybrid (12.7% exact exchange, which is 1/ε∞ in r²SCAN) are single points on those. Each supercell's energy follows our DFT code's search for lower electronic states, magnetic ones included. The reference is a perfect supercell of 576 atoms with the same length along the line. Forces are under 0.02 eV/Å, at the k-point (¼, ¼, ¼). Charged cells have Kumagai and Oba's correction, with r²SCAN's static permittivity (a mean of 10.5), and the two cells are aligned by the potential at the atoms farthest from the cores. A charge counts only where our own test finds its carriers bound to the defect, and not spread through the cell or along a core. A carrier that only a hybrid's own relaxation would trap is missed.", "search": "At the core the learned potential PET-MAD made 68 relaxations, from unlike sites and from random leaps. At each charge of the main search another learned potential relaxed 48 starts. DFT relaxed 26 structures: the lowest of those and some sites picked for their strain or bonding, and at other charges its own lowest and some with a bond opened. The perfect crystal was searched likewise, with 11 in DFT.", "known_errors": "This kind of calculation missed its small check against measurements. In Si, r²SCAN binds neutral O 44% and neutral B 90% more strongly than measured, and neutral Au 53% more weakly, though measurements average over sites. A weaker check of sites, mostly against images of nitride alloys, passed with 9 of 10: in eight cases in GaN, AlN and diamond (four from one experiment) r²SCAN puts the solute on the observed side of the core, as its size alone would, and in GaN it picks the dislocation that gathers more Al, but not the one that gathers more Mg. Binding energies in other hosts, and the charge levels, are unchecked. In 15 repeats, a cell with 1.8 times the atoms changed r²SCAN's binding by 0.025 eV (3%) on average, and by up to 0.08 eV (20%) for a charged dopant in GaAs. In 5, a longer line changed it by 0.016 eV (1%) on average. In 29 random cases, two searches from different seeds, one twice as wide and neither with exchanges of atoms, gave main values within 0.05 eV in 25. For a vacancy and an interstitial in SiC they differed by 0.6 and 0.7 eV (19 and 66%). In 6 cases the energy at some charge differed by over 0.1 eV, so the other charges and the levels are less sure. On 67 bindings in 14 semiconductors, r²SCAN in VASP differed by 0.024 eV (2%) on average, and at most by 0.18 eV (43%), for Cu in InP. That leaves out five in which VASP ended in another spin state, and those in which it gave no value. In 58 tests of r²SCAN, PBEsol and RPBE on small cells, these settings gave forces within 0.5% of those at 600 eV with the default cores.", "doubts": ["A charged defect's binding here includes the electrostatic potential of a charged line, which depends on the distance to the other core, and in a real crystal on its screening."], "charge": {"at_the_core": 1, "in_the_perfect_crystal": 1}, "binding_energy_eV": {"r²SCAN": 1.55, "HSE06": 1.58, "dielectric-dependent r²SCAN hybrid": 1.61}, "agreement": "All find attraction. They span 0.06 eV, or 4% of their mean size.", "by_charge": {"+3": {"r²SCAN at the core": "2 Zn at 1.99 Å, 0.0 μB, but not stable while the clean core is neutral, so the core itself may hold these carriers", "r²SCAN in the perfect crystal": "not calculated"}, "+2": {"r²SCAN at the core": "2 Zn at 1.98–1.99 Å, 1.0 μB, but not stable while the clean core is neutral, so the core itself may hold these carriers", "r²SCAN in the perfect crystal": "not calculated"}, "+1": {"r²SCAN at the core": "2 Zn at 1.97–1.98 Å, 0.0 μB", "r²SCAN in the perfect crystal": "2 Zn at 2.00 Å, 0.0 μB", "binding_eV": {"r²SCAN": 1.55, "HSE06": 1.58}}, "0": {"r²SCAN at the core": "2 Zn at 1.96–1.97 Å, 1.0 μB, but not stable while the clean core is neutral, so the core itself may hold these carriers", "r²SCAN in the perfect crystal": "2 Zn at 1.98 Å, 1.0 μB"}, "−1": {"r²SCAN at the core": "2 Zn at 1.96–1.99 Å, 0.0 μB, but not stable while the clean core is neutral, so the core itself may hold these carriers", "r²SCAN in the perfect crystal": "2 Zn at 1.99 Å, 0.0 μB"}, "−3": {"r²SCAN at the core": "changes the other dislocation's bonds, probably by passing carriers to it", "r²SCAN in the perfect crystal": "leaves electrons in a band"}}, "charge_levels": {"about": "Transitions between the charges that count, in eV above the perfect crystal's valence edge, so with no shallow, hydrogen-like ones. HSE06 has only the charges that r²SCAN makes stable, or nearly so, in or near its gap, at the core or in the crystal. The core's are given only within the window in which the clean core stays neutral, as judged by the clean array's bands and by opening or forming a bond to trap two carriers, with like trials of one. Here it's narrowed by a deeper trap, which separate runs found by relaxing a guest's charged form without the guest.", "r²SCAN": {"crystal's_gap": 1.8, "in_the_perfect_crystal": {"+1/−1": 1.11}, "window": [0.48, 1.64], "at_the_core": "none found", "binding_eV_with_the_Fermi_level_at_the_window's_ends": [1.55, 0.49]}, "HSE06": {"crystal's_gap": 2.24, "in_the_perfect_crystal": {"+1/−1": 1.46}, "window": [0.8, 2.08], "at_the_core": "none found", "binding_eV_with_the_Fermi_level_at_the_window's_ends": [1.58, 0.39]}}, "by_place": {"about": "r²SCAN's binding at each unlike place that it relaxed, with the charge +1 there and in the perfect crystal.", "columns": ["x from the core's middle (Å)", "y", "the clean site's volume (% over the crystal's)", "nearest atoms", "binding (eV)"], "rows": [[2.2, -1.0, -0.3, "2 Zn at 1.97–1.98 Å", 1.55], [-2.7, -1.0, -0.2, "2 Zn at 1.98 Å", 1.52], [2.2, -1.0, 9.6, "2 Zn at 1.97–1.98 Å", 1.48], [-2.6, -1.0, 8.0, "2 Zn at 1.97–1.99 Å", 1.4], [2.2, -1.0, 9.6, "2 Zn at 1.98–1.99 Å", 1.28], [-1.1, -4.5, -2.6, "2 Zn at 1.98–2.00 Å", 0.62], [-1.1, 2.5, 4.2, "2 Zn at 1.96–2.00 Å", 0.61], [-8.8, -11.6, 0.0, "2 Zn at 2.00–2.01 Å", 0.02, "between the dislocations"], [-1.1, 2.4, 4.2, "2 Zn at 1.96–1.97 Å", -0.97]]}, "structures_in_r²SCAN": {"about": "Of the main states. Atoms are given in Å from the guest, with z along the line, and at the core y normal to {111}. The crystal's nearest neighbours are 2.65 Å apart. A Löwdin charge depends on its basis, and suits only a comparison of the two places.", "clean_core": {"period_ang": 8.65, "in_8.65_ang_of_line": {"rings_of_3_4_5_or_7_atoms": {"4": 1}, "atoms_without_their_four_usual_neighbours": {"Te bonded to 3 Zn": 2}}, "shortest_and_longest_bonds_ang": {"Zn–Te": [2.56, 2.75]}, "least_and_greatest_bond_angle_deg": [84, 134]}, "at_the_core": {"ang_from_the_core's_middle": 2.5, "side": "the extra half-plane's (compressed)", "clean_site's_Voronoi_volume_percent_over_the_crystal's": -0.3, "clean_site's_neighbours": {"Zn": 4}, "electron's_potential_energy_at_the_clean_site_over_the_far_atoms'_eV": 0.58, "nearest_atoms": "2 Zn at 1.97–1.98 Å", "ang_off_its_site": 0.96, "host_atoms_that_moved_over_0.3_bonds": 1, "Lowdin_charge_e": -0.75, "moment_added_to_the_cell_muB": 0.0, "charge_correction_eV": 0.07, "atoms": ["F 0.00 0.00 0.00", "Zn 1.57 1.18 -0.20", "Zn -0.41 -1.92 0.21", "Te 2.94 0.57 1.98", "Te 0.66 -2.92 -1.99", "Te 2.95 0.56 -2.36", "Te 0.68 -2.95 2.37", "Zn -3.38 1.58 0.94", "Te -0.77 0.52 3.94", "Te -2.94 -2.82 0.52", "Te 1.29 3.88 -0.59", "Te -4.04 0.61 -1.40", "Zn 3.13 -2.06 2.18", "Zn 3.13 -2.07 -2.19", "Zn -0.60 -2.01 -4.12", "Zn 1.63 1.40 4.14", "Te -0.68 0.50 -4.64", "Zn -2.74 1.54 -3.51"]}, "in_the_perfect_crystal": {"nearest_atoms": "2 Zn at 2.00 Å", "ang_off_its_site": 0.92, "host_atoms_that_moved_over_0.3_bonds": 0, "Lowdin_charge_e": -0.76, "moment_added_to_the_cell_muB": 0.0, "charge_correction_eV": 0.07, "atoms": ["F 0.00 0.00 0.00", "Zn -1.34 0.41 -1.43", "Zn 1.91 0.41 0.43", "Te -0.33 -0.54 -3.67", "Te -1.59 3.03 -1.49", "Te 2.09 3.02 0.63", "Te 3.35 -0.54 -1.56", "Zn -0.37 -3.78 0.65", "Zn -1.91 0.56 3.31", "Te 3.20 -0.51 2.66", "Te -3.91 -0.50 -1.43", "Zn 0.89 3.95 -1.54", "Zn 2.16 0.36 -3.74", "Te -1.62 3.05 2.81", "Te 0.90 -4.08 -1.56"]}}, "run_times": ["r²SCAN relaxation of the host alone in the dipole's cell, with a search for lower electronic states, in our DFT code (576 atoms): 57 s on one H100.", "a search of a defect's sites and shapes, with the learned potential PET-MAD, 2 runs (576 atoms): 238 to 326 s each on 16 vCPUs (AMD EPYC 9755).", "r²SCAN relaxation of the defect in the dipole's cell, with a search for lower electronic states, in our DFT code, 26 runs (576 atoms): 56 to 388 s each on one H100.", "relaxations with a learned potential, and not DFT, 10 runs (576 atoms): 5 to 16 s each on one shared H100.", "r²SCAN relaxation of the host after the guest has left, in the dipole's cell, with a search for lower electronic states, in our DFT code, 9 runs (576 atoms): 62 to 89 s each on one H100.", "HSE06 single point of the defect in the dipole's cell, with a search for lower electronic states, in our DFT code, 4 runs (576 atoms): 131 to 142 s each on one H100.", "HSE06 single point of the host alone in the dipole's cell, with a search for lower electronic states, in our DFT code (576 atoms): 124 s on one H100.", "r²SCAN relaxation of carriers that the clean core traps, in the dipole's cell, with a search for lower electronic states, in our DFT code, 7 runs (576 atoms): 152 to 400 s each on one H100.", "HSE06 single point of carriers that the clean core traps, in the dipole's cell, with a search for lower electronic states, in our DFT code, 2 runs (576 atoms): 153 to 161 s each on one H100.", "dielectric-dependent r²SCAN hybrid single point of the defect in the dipole's cell, with a search for lower electronic states, in our DFT code (576 atoms): 194 s on one H100.", "dielectric-dependent r²SCAN hybrid single point of the host alone in the dipole's cell, with a search for lower electronic states, in our DFT code (576 atoms): 190 s on one H100.", "r²SCAN relaxation of the host alone in the perfect supercell, with a search for lower electronic states, in our DFT code (576 atoms): 49 s on one H100.", "r²SCAN relaxation of the defect in the perfect supercell, with a search for lower electronic states, in our DFT code, 11 runs (576 atoms): 58 to 143 s each on one H100.", "HSE06 single point of the defect in the perfect supercell, with a search for lower electronic states, in our DFT code, 2 runs (576 atoms): 141 to 142 s each on one H100.", "HSE06 single point of the host alone in the perfect supercell, with a search for lower electronic states, in our DFT code (576 atoms): 127 s on one H100.", "dielectric-dependent r²SCAN hybrid single point of the defect in the perfect supercell, with a search for lower electronic states, in our DFT code (576 atoms): 191 s on one H100.", "dielectric-dependent r²SCAN hybrid single point of the host alone in the perfect supercell, with a search for lower electronic states, in our DFT code (576 atoms): 191 s on one H100."]}